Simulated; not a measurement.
{"formula": "BaMg6Bi4", "space_group": "I4/mmm", "property": "Bader charges", "method": {"name": "r²SCAN+rVV10, with Bader's analysis of the density", "program": "our DFT code", "known_error": "In our tests on over 100 crystals, our DFT code's and VASP's mean charges of an element differed by 0.01 e in the median, and by about 0.3 e at most, in perchlorates, where our DFT code's match a calculation with all the electrons."}, "notes": ["Sites are numbered by element in the order of the structure's list, and are given only where an element's atoms differ by 0.05 e or more.", "A Bader charge is not an oxidation state: in a salt it's usually smaller, and in an alloy it also counts how the atoms share the space.", "Our own script averages the atoms' charges, and gives any maximum of the density on a bond between two like atoms of a non-metal or metalloid to those atoms.", "Electrons between the atoms, as in an electride, count as an atom's unless the density has a maximum there.", "The values leave out spin–orbit coupling."], "structure": {"cell": {"a": 4.672, "c": 30.162}, "sites": [["Ba", "2a", 0, 0, 0], ["Mg", "4d", 0, 0.5, 0.25], ["Mg", "8g", 0, 0.5, 0.1196], ["Bi", "4e", 0, 0, 0.1853], ["Bi", "4e", 0, 0, 0.439]], "relaxed_in": "r²SCAN+rVV10", "starting_structure": "a calculated one from the Alexandria database"}, "values": {"mean_charges_e": {"Ba": 1.27, "Mg": 1.42, "Bi": -2.45}, "charges_of_unlike_sites_e": {"Mg1": 1.37, "Mg2": 1.44, "Bi1": -2.63, "Bi2": -2.27}, "mean_basin_volumes_Å3": {"Ba": 31.5, "Mg": 9.5, "Bi": 60.1}}, "ground_state": {"method": "r²SCAN+rVV10", "program": "our DFT code", "energy_above_hull_meV_per_atom": 117, "magnetic_order": "none"}, "run_times": {"this_property": ["Our DFT code, r²SCAN+rVV10 single point with Bader charges (11 atoms, 256 k-points): 59 s on 4 vCPUs (Intel Xeon)."]}}